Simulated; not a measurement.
{"formula": "K2Cu2SeS", "space_group": "Amm2", "property": "refractive index and optical absorption", "method": {"name": "r²SCAN+rVV10 by independent particles, moved to HSE06's gap, without excitons, local fields, phonons or spin–orbit coupling", "program": "dft", "known_error": "In our tests on 54 crystals with direct gaps over 1.2 eV, it missed the refractive index measured below the gap by 3% on average, while Abbe numbers were about a quarter too high, and absorption near the edge was often only half the measured."}, "notes": ["The onsets share the error of HSE06's gap. In our tests on 80 compounds of Cu or Ag, HSE06 missed the measured gap by 0.35 eV on average, and was usually too narrow.", "The remaining notes are on the crystal's structure and ground state.", "r²SCAN+rVV10 puts Cu's and Ag's filled d levels too high, so such a compound's gap is typically 0.6 to 1.1 eV too narrow, and can close."], "values": {"refractive_index_at_long_wavelengths": 2.09, "electronic_permittivity": 4.36, "refractive_index_at_589_nm": 2.29, "refractive_index_at_589_nm_by_polarisation": {"along a": 2.74, "along b": 1.87, "along c": 2.19}, "birefringence_at_long_wavelengths": 0.523, "birefringence_at_589_nm": 0.871, "abbe_number": null, "onset_of_direct_absorption_at_1_per_μm_eV": 2.63, "onset_above_band_gap_eV": 0.08, "onset_of_direct_absorption_at_10_per_μm_eV": 2.73, "direct_absorption_at_589_nm_per_μm": 0, "efficiency_of_an_ideal_solar_cell_0.5_μm_thick_by_direct_absorption_percent": 9.7}, "structure": {"cell": {"a": 4.888, "b": 4.723, "c": 14.391}, "sites": [["K", "2a", 0, 0, 0], ["K", "2b", 0.5, 0, 0.2987], ["Cu", "4c", 0.251, 0, 0.6424], ["Se", "2a", 0, 0, 0.7749], ["S", "2b", 0.5, 0, 0.5196]], "relaxed_in": "r²SCAN+rVV10", "starting_structure": "a guess, made by putting other elements into another crystal's structure, and relaxing or resizing it with learned potentials"}, "ground_state": {"method": "r²SCAN+rVV10", "program": "dft", "energy_above_hull_meV_per_atom": 27, "magnetic_order": "none"}, "notes_on_the_results": {"notes": ["Every transition is moved up by 0.89 eV, which makes the least direct gap 2.63 eV, as in HSE06. The band gap in HSE06 is 2.55 eV, and without phonons nothing is absorbed between the two.", "The transition across r²SCAN+rVV10's least direct gap, at Γ, is allowed: its Kane energy 2|p|²/m is 3.20 eV, as a mean over polarisations (9.6 along a, 0.00 along b and 0.00 along c).", "Some polarisation reaches 1 per μm at 2.63 eV, and at 3.99 eV all of them do, a spread of 1.37 eV. By axis, it is first reached at 2.63 eV along a, 3.77 eV along b and 3.99 eV along c.", "Up to 10 eV, the mean ε₂, smoothed by 0.1 eV, has peaks of 4.3 at 3.2 eV, 1.8 at 4.3 eV, 7.3 at 5.4 eV and 4.7 at 7.2 eV.", "The mean index rises by 0.3435 from 656 to 486 nm, for an Abbe number of 3.8, which doesn't count, since the crystal absorbs at or near those wavelengths.", "Sunlight (AM1.5G) offers 5.6 mA/cm² above the band gap of 2.55 eV, of which a film 500 nm thick on a mirror, with no reflection at its front, absorbs 4.7 by direct transitions. With only the radiative loss of a perfect absorber with that gap, a film's efficiency would be 9.7%."]}, "run_times": {"this_property": ["HSE06 single point with band energies (6 atoms, 75 k-points, bands at 2 k-points): 20 s on 16 vCPUs (Intel Xeon).", "r²SCAN+rVV10 single point with independent-particle optics (6 atoms, 120 k-points, 60-point k-mesh for the optics, 70 bands, k·p interpolation between the k-points): 51 s on 4 vCPUs (Intel Xeon).", "r²SCAN+rVV10 single point with independent-particle optics (6 atoms, 120 k-points, 1 k-point for the optics, 12 empty bands): 36 s on 4 vCPUs (Intel Xeon).", "Together these used 11 vCPU-minutes."]}}